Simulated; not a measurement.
{"formula": "SrYAgSe2S", "space_group": "Cmcm", "property": "phonon spectrum", "method": {"name": "harmonic phonons by finite displacements in r²SCAN", "program": "The DFT code for the forces and phonopy 4.13 for the interpolation, with our own scripts for the force constants and sums", "known_error": "In our tests of r²SCAN on insulators without moments, the highest optical frequency at Γ, without any longitudinal shift, was typically 1.3% from the measured one (91 crystals) and the entropy at 298 K 1.2% (62), with nine in ten within about 6 and 4%, but one soft polar mode was 30% too low."}, "notes": ["The force constants are from frozen waves at 6 distinct wavevectors, on a superlattice that is at least 8 Å across.", "The LO–TO splitting is from Born charges and ε∞ found by perturbation theory with r²SCAN.", "The optical frequencies at Γ are without the shift of the longitudinal modes.", "On a superlattice under 10 Å across the displacements may be off by 5% or more, since it has few of the long waves on which they rest.", "The sums over the modes are given whether or not the crystal survives to each temperature, and leave out anharmonicity and thermal expansion.", "An instability between the calculated wavevectors could be missed, as could a weak one to a uniform strain.", "The Debye temperature is that of a Debye spectrum with the same mean frequency, and can lie far from the usual one, which rests on the sound waves.", "The dispersion's lines are in the reciprocal axes of the conventional cell, and run from Γ up to the wave that doubles the primitive cell. A point with * is interpolated, which is least sure for the lowest branches, and can make a real mode imaginary. At ζ = 0 the longitudinal modes have their shift for that direction. On a superlattice under 10 Å across, a low mode with * can be off by half or more, as one was in our test of HfVGe.", "Wavevectors q are in the reciprocal axes of the conventional cell. After ≡ comes the shortest equivalent one.", "The remaining notes are on the crystal's structure and ground state.", "r²SCAN puts Cu's and Ag's filled d levels too high, so such a compound's gap is typically 0.6 to 1.1 eV too narrow, and can close."], "values": {"has_imaginary_modes": false, "highest_frequency_cm-1": 288, "optical_frequencies_at_gamma_cm-1": [55, 56, 60, 61, 66, 75, 82, 83, 83, 84, 91, 102, 105, 111, 115, 121, 131, 133, 137, 139, 147, 148, 179, 181, 186, 191, 193, 203, 239, 240, 242, 251, 252], "highest_longitudinal_frequency_at_gamma_cm-1": 279, "frequencies_at_zone_boundary_cm-1": {"q = (0, 0, 1/2)": [31, 31, 35, 35, 57, 57, 66, 66, 71, 71, 87, 87, 95, 95, 106, 106, 118, 118, 121, 121, 135, 135, 138, 138, 183, 183, 184, 184, 188, 188, 240, 240, 247, 247, 251, 251], "q = (1, 0, 0) ≡ (0, 1, 0)": [31, 46, 52, 55, 58, 60, 61, 64, 68, 74, 78, 84, 89, 95, 96, 103, 110, 116, 119, 130, 134, 138, 144, 152, 158, 172, 174, 185, 186, 200, 214, 234, 250, 251, 252, 264], "q = (1, 0, 1/2) ≡ (0, 1, 1/2)": [48, 48, 51, 51, 61, 61, 64, 64, 68, 68, 86, 86, 90, 90, 98, 98, 113, 113, 125, 125, 136, 136, 141, 141, 168, 168, 177, 177, 202, 202, 224, 224, 252, 252, 258, 258], "q = (1/2, 1/2, 1/2)": [58, 58, 65, 65, 70, 70, 72, 72, 87, 87, 92, 92, 109, 109, 114, 114, 121, 121, 135, 135, 140, 140, 142, 142, 165, 165, 177, 177, 191, 191, 213, 213, 239, 239, 285, 285], "q = (1/2, 1/2, 0)": [59, 61, 62, 64, 67, 70, 72, 75, 85, 86, 93, 94, 101, 108, 111, 115, 121, 126, 128, 136, 140, 143, 148, 152, 152, 174, 177, 177, 187, 190, 194, 227, 238, 241, 283, 288]}, "dispersion_cm-1": {"(ζ, 0, 0)": {"ζ = 0": [0, 0, 0, 55, 56, 60, 61, 68, 75, 82, 83, 83, 84, 93, 102, 105, 111, 115, 121, 131, 133, 139, 147, 148, 179, 181, 186, 188, 191, 193, 203, 239, 240, 242, 251, 279], "ζ = 1/2*": [60, 60, 63, 64, 66, 70, 72, 74, 84, 86, 93, 94, 101, 110, 111, 115, 118, 126, 128, 136, 140, 143, 147, 152, 154, 174, 177, 177, 189, 190, 192, 228, 238, 241, 283, 288], "ζ = 1": [31, 46, 52, 55, 58, 60, 61, 64, 68, 74, 78, 84, 89, 95, 96, 103, 110, 116, 119, 130, 134, 138, 144, 152, 158, 172, 174, 185, 186, 200, 214, 234, 250, 251, 252, 264]}, "(0, ζ, 0)": {"ζ = 0": [0, 0, 0, 55, 56, 60, 61, 66, 75, 82, 83, 83, 84, 91, 102, 105, 115, 121, 131, 133, 135, 137, 144, 147, 148, 179, 181, 186, 193, 202, 203, 239, 242, 251, 252, 267], "ζ = 1/2*": [21, 30, 46, 55, 56, 58, 64, 65, 66, 75, 80, 83, 91, 92, 99, 103, 113, 118, 130, 131, 133, 138, 143, 150, 153, 176, 177, 185, 193, 199, 209, 237, 247, 251, 252, 265], "ζ = 1": [31, 46, 52, 55, 58, 60, 61, 64, 68, 74, 78, 84, 89, 95, 96, 103, 110, 116, 119, 130, 134, 138, 144, 152, 158, 172, 174, 185, 186, 200, 214, 234, 250, 251, 252, 264]}, "(0, 0, ζ)": {"ζ = 0": [0, 0, 0, 55, 56, 60, 61, 66, 75, 82, 83, 84, 91, 92, 105, 106, 111, 115, 121, 131, 133, 137, 139, 147, 173, 181, 186, 187, 191, 193, 239, 240, 242, 250, 251, 252], "ζ = 1/4*": [15, 18, 33, 46, 48, 64, 65, 66, 72, 75, 84, 90, 90, 95, 103, 110, 111, 116, 120, 132, 134, 135, 137, 144, 176, 182, 185, 187, 190, 190, 239, 241, 243, 250, 251, 251], "ζ = 1/2": [31, 31, 35, 35, 57, 57, 66, 66, 71, 71, 87, 87, 95, 95, 106, 106, 118, 118, 121, 121, 135, 135, 138, 138, 183, 183, 184, 184, 188, 188, 240, 240, 247, 247, 251, 251]}}, "density_of_states": {"bin_width_cm-1": 20, "percent_of_modes": [0, 1, 8, 15, 12, 12, 11, 8, 9, 8, 2, 4, 5, 3, 2]}, "mean_frequency_cm-1": 135, "mean_frequency_by_element_cm-1": {"Ag": 92, "Sr": 93, "Y": 134, "Se": 130, "S": 228}, "debye_temperature_of_the_mean_frequency_K": 258, "widest_gap_cm-1": 0, "zero_point_energy_meV_per_atom": 25.0, "vibrational_free_energy_meV_per_atom": {"50 K": 24, "100 K": 19, "200 K": -6, "298 K": -41, "600 K": -193, "1000 K": -455}, "vibrational_entropy_J_per_K_mol_atoms": {"50 K": 5.6, "100 K": 15.5, "200 K": 29.9, "298 K": 39.3, "600 K": 56.3, "1000 K": 69.0}, "isochoric_heat_capacity_J_per_K_mol_atoms": {"50 K": 10.2, "100 K": 18.2, "200 K": 22.8, "298 K": 23.9, "600 K": 24.7, "1000 K": 24.8}, "isochoric_specific_heat_at_298_K_J_per_g_K": 0.302, "mean_on_site_force_constant_N_per_m": {"Ag": 71, "Sr": 50, "Y": 105, "Se": 88, "S": 104}, "rms_displacement_along_one_axis_at_298_K_Å": {"Ag": 0.118, "Sr": 0.119, "Y": 0.091, "Se": 0.097, "S": 0.095}, "rms_displacement_along_one_axis_at_0_K_Å": {"Ag": 0.046, "Sr": 0.049, "Y": 0.041, "Se": 0.044, "S": 0.052}, "rms_displacement_by_axis_at_298_K_Å": {"Ag": {"a": 0.123, "b": 0.121, "c": 0.11}, "Sr": {"a": 0.099, "b": 0.106, "c": 0.147}, "Y": {"a": 0.083, "b": 0.1, "c": 0.089}, "Se": {"a": 0.096, "b": 0.094, "c": 0.102}, "S": {"a": 0.091, "b": 0.101, "c": 0.093}}}, "structure": {"cell": {"a": 4.161, "b": 13.646, "c": 10.41}, "sites": [["Ag", "4c", 0, 0.4753, 0.25], ["Sr", "4c", 0, 0.7426, 0.25], ["Y", "4a", 0, 0, 0], ["Se", "8f", 0, 0.3572, 0.0538], ["S", "4c", 0, 0.0826, 0.25]], "relaxed_in": "r²SCAN", "starting_structure": "a calculated one from the Open Quantum Materials Database"}, "ground_state": {"method": "r²SCAN", "program": "dft", "energy_above_hull_meV_per_atom": 19, "magnetic_order": "none"}, "notes_on_the_results": {"notes": ["The zone's boundary is listed only where a wave doubles the cell. The softest mode there has 34% of its kinetic energy on Se, 22% on Ag, 22% on Sr and 16% on Y, and moves the atoms mostly along b.", "The spectrum has no gap wider than 6 cm⁻¹."]}, "run_times": {"this_property": ["r²SCAN single point (12 atoms, 96 k-points): 22 s on 4 vCPUs (AMD EPYC).", "r²SCAN single point, 55 runs: from 12 s (12 atoms, 96 k-points) to 39 s (24 atoms, 48 k-points) on 16 vCPUs (AMD EPYC), summing to 24 min.", "r²SCAN DFPT permittivity and Born charges with their ground state (12 atoms, 81 k-points, further k-points of its own for the field's response): 47 s on 16 vCPUs (AMD EPYC).", "phonopy, phonon spectrum and thermal properties from given force constants (12 atoms): 3 s on 4 vCPUs (AMD EPYC).", "phonopy, phonon density of states from given force constants (12 atoms): 2 s on 4 vCPUs (AMD EPYC).", "phonopy, phonon dispersion from given force constants (12 atoms): 1 s on 4 vCPUs (AMD EPYC).", "Together these used 6.7 vCPU-hours."]}}